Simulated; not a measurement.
{"formula": "AgIn3As2Te2", "space_group": "P-4m2", "property": "electron–phonon coupling and superconductivity", "method": {"name": "An attempt at harmonic phonons and their coupling to the electrons by linear response in r²SCAN, without spin–orbit coupling", "program": "dft", "known_error": "In our tests, several metals that have been made had an imaginary phonon in PBEsol, and of the 48 that didn't, three had one in r²SCAN."}, "notes": ["The second relaxation and the linear response have no dispersion forces.", "The remaining notes are on the crystal's structure and ground state.", "r²SCAN+rVV10 puts Cu's and Ag's filled d levels too high, so such a compound's gap is typically 0.6 to 1.1 eV too narrow, and can close."], "values": {"electron_phonon_coupling_lambda": null, "superconducting_temperature_K": null}, "structure": {"cell": {"a": 4.389, "c": 12.742}, "sites": [["Ag", "1a", 0, 0, 0], ["In", "1d", 0, 0, 0.5], ["In", "2f", 0.5, 0.5, 0.2669], ["As", "2g", 0, 0.5, 0.3833], ["Te", "2g", 0, 0.5, 0.8693]], "relaxed_in": "r²SCAN+rVV10", "starting_structure": "a calculated one, made by putting other elements into a structure from the Materials Project or the Crystallography Open Database and relaxing it with the learned potential PET-OMat"}, "ground_state": {"method": "r²SCAN+rVV10", "program": "dft", "energy_above_hull_meV_per_atom": 10, "magnetic_order": "none"}, "notes_on_the_results": {"notes": ["No value is given. Its phonons are real at the calculated wavevectors but come out imaginary between them, as they do in a crystal that is nearly unstable, or on a mesh that is too coarse. One such is 0.1i meV, at q = (0.04, 0.04, 0) in the reciprocal axes of the cell that is given, which may be a real instability or the interpolation's fault. There were 2 runs, in which the phonons' mesh, the k-points and the Fermi surface's mesh stood for supercells of the following widths. At 13, 38 and 103 Å, some phonons came out imaginary between the calculated wavevectors. At 18, 35 and 106 Å, the run couldn't be completed. For the linear response, the crystal was first relaxed again in r²SCAN, where its volume is 1.6% larger."]}, "run_times": {"this_property": ["r²SCAN single point, 2 runs (8 atoms): 8 s (36 k-points) and 38 s (384 k-points) on 4 vCPUs.", "r²SCAN relaxation (8 atoms, 144 k-points, 6 steps): 24 s on 4 vCPUs (AMD EPYC).", "r²SCAN DFPT electron–phonon coupling with its ground state, Boltzmann resistivity and Eliashberg equations, stopped early after an imaginary phonon (8 atoms, 243 k-points, 9-point q-mesh): 31 min on 60 vCPUs (AMD EPYC).", "r²SCAN DFPT electron–phonon coupling with its ground state, Boltzmann resistivity and Eliashberg equations, stopped by an error (8 atoms, 128 k-points, 16-point q-mesh): 44 min on 60 vCPUs (AMD EPYC).", "Together these used 75 vCPU-hours."]}}